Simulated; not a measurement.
{"material": "amorphous Al₇₉Si₁₂B₉ oxide", "family": "silicate glasses and oxynitrides", "design": {"base": "Al", "second": "Si", "second_percent": 12, "third": "B", "third_percent": 9, "fourth": null, "fourth_percent": 0, "nitrogen": 0}, "nominal_atomic_percent": {"Al": 30.86, "B": 3.52, "O": 60.94, "Si": 4.69}, "method": "One cell of this glass, which learned potentials quenched from the melt and DFT then relaxed. One cell's values scatter about the glass's. Springs kept the hot anions from pairing. So fast a quench leaves more disorder than a real glass has, and the composition may really crystallise or unmix. VASP then calculated the cells in r²SCAN+rVV10 at one k-point, without spin. A cell counts as relaxed if no force is over 0.15 eV/Å. A learned potential proposes how the ions follow a strain or a field, and directions in which it slides are pinned. That can leave one cell's modulus a fifth too high. The moduli are Voigt's averages, an upper bound. Neighbours are counted within 1.32 times the cation's usual distance to its three nearest anions, and their means are over the cations. The mean bond length averages each kind of bond's median. The formation energy is from the elements' crystals and molecules, whose runs had their own cutoff and k-meshes, with no correction. The electrons' responses are plain r²SCAN's. The spectrum is of independent electrons on a finer mesh, with the empty bands raised by HSE06's shift. Tauc's line is fitted where α is 30,000 to 200,000 per cm, and no gap is given where it ends well below the cells' lowest transitions. The index is at 633 nm, from ε∞ in a finite field, with that spectrum's dispersion.", "check_against_measurements": {"summary": "Against measurements on dense films and bulk glasses of oxides and oxynitrides, this method's mean error, and its root-mean-square error in a change, were: density 1% low and 5% (45 cases); Young's modulus 18% low and 21% (29 cases); index 1% high and 3% (34 cases); dielectric constant κ 3% low and 37% (76 cases); Tauc gap 13% low and 23% (31 cases, and 1 with no value). Over amorphous materials of all sorts, they were 1% high and 2% for 50 bond lengths, and 1% high and 13% for 53 coordination numbers. No formation energy or thermal conductivity was compared.", "properties": {"density": {"bar": "met", "least_change_taken_as_resolved": "12%"}, "Young's modulus": {"bar": "missed, with an error in a change of 21% (23% among films), against a bar of 11% and 64% for predicting no change", "least_change_taken_as_resolved": "26%"}, "refractive index": {"bar": "missed, with an error in a change of 4.1% among films, against a bar of 3.5% and 19% for predicting no change", "least_change_taken_as_resolved": "7%"}, "dielectric constant κ": {"bar": "missed, with an error in a change of 37% (45% among films), against a bar of 15% and 90% for predicting no change", "least_change_taken_as_resolved": "45%"}, "Tauc gap": {"bar": "missed, with an error in a change of 23%, against a bar of 9% and 39% for predicting no change", "least_change_taken_as_resolved": "26%"}, "mean bond length": {"bar": "missed, with an error in a change of 2.7% among films, against a bar of 2% and 22% for predicting no change", "least_change_taken_as_resolved": "4%"}, "mean coordination number": {"bar": "missed, with an error in a change of 13% (15% among films), against a bar of 10% and 69% for predicting no change", "least_change_taken_as_resolved": "17%"}}}, "atoms_in_the_cell": {"Al": 32, "B": 4, "O": 62, "Si": 4}, "density_g_per_cm3": 3.093, "youngs_modulus_gpa": 154.353, "mean_coordination": 4.425, "mean_bond_length_angstrom": 1.775, "formation_energy_ev_per_atom": -3.113, "bulk_modulus_gpa": 120.053, "shear_modulus_gpa": 60.026, "failures": [], "structure_from_the_learned_potential": {"cubic_cell_side_angstrom": 10.276, "positions_angstrom": {"Al": [[3.464, 0.631, 0.343], [4.827, 4.428, 5.979], [0.176, 1.333, 10.245], [0.005, 4.816, 0.527], [8.194, 3.684, 2.184], [4.527, 10.196, 3.35], [1.942, 8.85, 9.327], [8.906, 3.567, 4.614], [6.032, 9.302, 7.139], [4.108, 8.071, 0.611], [8.103, 9.225, 9.894], [5.25, 5.124, 10.194], [8.151, 0.335, 5.284], [1.705, 4.371, 3.184], [2.098, 4.933, 6.352], [3.24, 0.982, 7.487], [8.07, 0.66, 2.44], [2.257, 3.311, 9.305], [0.481, 9.335, 4.974], [6.821, 7.246, 8.671], [4.112, 6.855, 7.961], [4.606, 5.798, 2.877], [1.412, 9.952, 2.071], [0.184, 1.793, 3.4], [3.837, 3.419, 1.259], [0.013, 6.253, 5.153], [6.401, 2.063, 0.248], [7.6, 6.532, 1.359], [10.084, 6.759, 8.179], [7.035, 5.567, 4.712], [10.175, 10.205, 7.914], [10.266, 3.07, 7.399]], "B": [[2.174, 8.708, 6.955], [8.859, 8.174, 3.521], [6.077, 9.954, 1.413], [6.163, 8.415, 4.694]], "O": [[8.568, 9.526, 3.618], [2.861, 2.071, 1.182], [8.65, 1.599, 4.002], [6.884, 7.305, 4.467], [8.56, 4.988, 1.088], [8.796, 3.931, 7.904], [6.197, 0.283, 2.773], [0.207, 5.901, 9.558], [7.756, 2.201, 1.406], [8.553, 7.322, 2.551], [8.837, 5.335, 5.064], [9.825, 7.84, 4.533], [0.216, 8.465, 8.474], [5.548, 7.611, 7.328], [6.666, 4.902, 6.389], [1.862, 8.555, 5.691], [0.662, 3.191, 0.063], [1.76, 2.645, 3.684], [0.983, 0.202, 3.784], [5.006, 0.448, 7.336], [1.146, 5.532, 1.836], [1.477, 10.275, 0.187], [3.463, 6.996, 2.175], [4.767, 6.816, 9.638], [0.334, 1.62, 8.328], [5.909, 5.875, 1.585], [2.262, 7.49, 0.174], [3.166, 1.784, 9.013], [7.5, 9.989, 1.019], [3.248, 9.913, 2.074], [7.333, 1.435, 6.404], [0.678, 6.152, 6.768], [9.868, 3.54, 2.979], [3.732, 5.491, 6.973], [1.974, 9.916, 7.691], [3.677, 9.358, 9.69], [5.557, 8.666, 1.358], [3.466, 4.441, 10.056], [2.674, 7.787, 7.829], [9.655, 10.083, 6.189], [5.324, 0.719, 0.598], [5.219, 5.362, 4.454], [1.44, 5.386, 4.59], [6.668, 2.057, 8.836], [10.096, 2.933, 5.686], [7.781, 7.479, 10.18], [3.462, 4.435, 2.624], [10.094, 0.978, 1.78], [1.02, 8.228, 2.305], [5.08, 2.926, 6.868], [1.59, 3.864, 7.721], [9.283, 0.129, 9.504], [8.297, 6.544, 7.713], [6.822, 9.37, 5.567], [2.424, 1.44, 6.052], [4.134, 1.453, 4.097], [6.565, 5.301, 8.925], [7.152, 9.072, 8.441], [5.53, 3.512, 0.735], [3.238, 3.771, 5.335], [7.38, 4.051, 3.684], [4.911, 8.737, 4.312]], "Si": [[6.107, 1.818, 7.362], [1.868, 7.036, 1.674], [7.656, 4.995, 7.697], [2.948, 2.248, 4.787]]}}, "structure_relaxed_by_dft": {"cubic_cell_side_angstrom": 10.258, "positions_angstrom": {"Al": [[3.463, 0.631, 0.343], [4.812, 4.427, 5.967], [0.176, 1.338, 10.225], [10.251, 4.802, 0.535], [8.158, 3.674, 2.18], [4.518, 10.183, 3.344], [1.946, 8.839, 9.308], [8.877, 3.552, 4.611], [6.021, 9.279, 7.13], [4.1, 8.049, 0.613], [8.105, 9.203, 9.872], [5.245, 5.11, 10.182], [8.134, 0.333, 5.271], [1.693, 4.373, 3.177], [2.092, 4.929, 6.341], [3.237, 0.988, 7.47], [8.061, 0.648, 2.438], [2.258, 3.31, 9.291], [0.48, 9.32, 4.96], [6.812, 7.228, 8.653], [4.104, 6.836, 7.955], [4.589, 5.803, 2.878], [1.408, 9.954, 2.063], [0.184, 1.797, 3.401], [3.839, 3.406, 1.276], [0.006, 6.237, 5.156], [6.397, 2.055, 0.245], [7.581, 6.522, 1.36], [10.061, 6.75, 8.175], [7.016, 5.556, 4.704], [10.172, 10.192, 7.901], [10.256, 3.061, 7.381]], "B": [[2.179, 8.696, 6.933], [8.844, 8.148, 3.518], [6.075, 9.921, 1.418], [6.147, 8.4, 4.681]], "O": [[8.557, 9.505, 3.616], [2.855, 2.065, 1.186], [8.634, 1.597, 3.994], [6.88, 7.295, 4.444], [8.528, 4.974, 1.083], [8.787, 3.91, 7.898], [6.196, 0.277, 2.782], [0.197, 5.889, 9.552], [7.756, 2.186, 1.395], [8.55, 7.294, 2.543], [8.814, 5.319, 5.059], [9.809, 7.819, 4.535], [0.215, 8.451, 8.464], [5.54, 7.591, 7.317], [6.647, 4.885, 6.379], [1.864, 8.542, 5.669], [0.662, 3.189, 0.065], [1.754, 2.647, 3.668], [0.985, 0.21, 3.782], [4.998, 0.444, 7.321], [1.134, 5.523, 1.831], [1.483, 0.004, 0.182], [3.446, 6.994, 2.173], [4.761, 6.801, 9.628], [0.345, 1.622, 8.311], [5.893, 5.869, 1.59], [2.256, 7.474, 0.164], [3.166, 1.785, 8.998], [7.5, 9.953, 1.022], [3.243, 9.899, 2.071], [7.314, 1.447, 6.374], [0.676, 6.142, 6.768], [9.839, 3.541, 2.972], [3.723, 5.482, 6.964], [1.968, 9.906, 7.676], [3.68, 9.34, 9.678], [5.545, 8.635, 1.373], [3.472, 4.429, 10.046], [2.677, 7.779, 7.814], [9.639, 10.063, 6.18], [5.324, 0.711, 0.6], [5.201, 5.367, 4.452], [1.433, 5.385, 4.586], [6.647, 2.072, 8.813], [10.084, 2.923, 5.668], [7.769, 7.461, 10.159], [3.448, 4.439, 2.621], [10.09, 0.974, 1.778], [0.994, 8.23, 2.278], [5.052, 2.918, 6.844], [1.592, 3.856, 7.707], [9.27, 0.138, 9.485], [8.284, 6.527, 7.697], [6.808, 9.353, 5.558], [2.436, 1.426, 6.024], [4.145, 1.476, 4.062], [6.554, 5.285, 8.913], [7.148, 9.057, 8.422], [5.532, 3.501, 0.749], [3.225, 3.775, 5.32], [7.349, 4.034, 3.682], [4.887, 8.723, 4.312]], "Si": [[6.089, 1.82, 7.339], [1.849, 7.029, 1.665], [7.643, 4.973, 7.685], [2.95, 2.254, 4.764]]}}, "run_times": ["melt and quench on the learned potential PET-MAD-S 1.6 (with VASP's single points, to correct its pressure), 6 runs (97 to 102 atoms): 6,407 to 7,447 s each on 4 vCPUs (AMD EPYC).", "r²SCAN+rVV10 relaxation in VASP, 6 runs (97 to 102 atoms): 224 to 416 s each on 16 vCPUs (AMD EPYC).", "r²SCAN response to a field in VASP, 4 runs (97 to 100 atoms): 492 to 719 s each on 16 vCPUs (AMD EPYC).", "r²SCAN+rVV10 force constants in VASP, 4 runs (97 to 100 atoms): 397 to 549 s each on 16 vCPUs (AMD EPYC).", "r²SCAN+rVV10 elastic constants in VASP, 6 runs (97 to 102 atoms): 505 to 7,185 s each on 16 vCPUs (AMD EPYC, Intel Xeon).", "HSE06 levels in VASP, 4 runs (97 to 100 atoms): 76 to 114 s each on 16 vCPUs (AMD EPYC, Intel Xeon).", "r²SCAN optical spectrum in VASP, 4 runs (97 to 100 atoms): 295 to 844 s each on 16 vCPUs (AMD EPYC)."]}